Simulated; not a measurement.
{"formula": "SrYCuTe3", "space_group": "Pnma", "property": "refractive index and optical absorption", "method": {"name": "r²SCAN+rVV10 by independent particles, moved to HSE06's gap, without excitons, local fields, phonons or spin–orbit coupling", "program": "dft", "known_error": "In our tests on 54 crystals with direct gaps over 1.2 eV, it missed the refractive index measured below the gap by 3% on average, while Abbe numbers were about a quarter too high, and absorption near the edge was often only half the measured."}, "notes": ["If p, d or f levels of Te form a band edge, spin–orbit coupling mixes them, which can brighten a weak or forbidden transition, though not one that parity forbids, and can shrink the spread between polarisations.", "The onsets share the error of HSE06's gap. In our tests on 80 compounds of Cu or Ag, HSE06 missed the measured gap by 0.35 eV on average, and was usually too narrow.", "The remaining notes are on the crystal's structure and ground state.", "r²SCAN+rVV10 puts Cu's and Ag's filled d levels too high, so such a compound's gap is typically 0.6 to 1.1 eV too narrow, and can close.", "With spin–orbit coupling a gap in r²SCAN+rVV10 is usually too narrow, so it needn't be nearer the real one than the gap without."], "caution": "Some of these results are doubtful; see the notes after them.", "values": {"refractive_index_at_long_wavelengths": 2.84, "electronic_permittivity": 8.08, "refractive_index_at_589_nm": 3.27, "refractive_index_at_589_nm_by_polarisation": {"along a": 3.28, "along b": 3.24, "along c": 3.28}, "birefringence_at_long_wavelengths": 0.063, "birefringence_at_589_nm": 0.042, "abbe_number": null, "onset_of_direct_absorption_at_1_per_μm_eV": 1.86, "onset_above_band_gap_eV": 0.6, "onset_of_direct_absorption_at_10_per_μm_eV": 2.9, "direct_absorption_at_589_nm_per_μm": 2.1, "efficiency_of_an_ideal_solar_cell_0.5_μm_thick_by_direct_absorption_percent": 17.8}, "structure": {"cell": {"a": 11.339, "b": 4.322, "c": 14.416}, "sites": [["Sr", "4c", 0.229, 0.25, 0.0036], ["Y", "4c", 0.4812, 0.25, 0.2454], ["Cu", "4c", 0.2596, 0.25, 0.721], ["Te", "4c", 0.0825, 0.25, 0.6049], ["Te", "4c", 0.2344, 0.25, 0.3288], ["Te", "4c", 0.4491, 0.25, 0.6132]], "relaxed_in": "r²SCAN+rVV10", "starting_structure": "a calculated one from the Open Quantum Materials Database"}, "ground_state": {"method": "r²SCAN+rVV10", "program": "dft", "energy_above_hull_meV_per_atom": 0, "magnetic_order": "none"}, "notes_on_the_results": {"notes": ["Every transition is moved up by 0.41 eV, which makes the least direct gap 1.25 eV, as in HSE06. That is also its band gap.", "The transition across r²SCAN+rVV10's least direct gap, at Γ, is forbidden or nearly so: its Kane energy 2|p|²/m is under 0.01 eV. The first transition at that point whose mean Kane energy is 1 eV or more lies 1.47 eV higher.", "Direct absorption that is under 1 per μm, but can still matter in a thick piece, begins at the least direct gap of 1.25 eV.", "Some polarisation reaches 1 per μm at 1.63 eV, and at 2.30 eV all of them do, a spread of 0.67 eV. By axis, it is first reached at 2.30 eV along a, 1.63 eV along b and 1.86 eV along c.", "Up to 8 eV, the mean ε₂, smoothed by 0.1 eV, has peaks of 13 at 3.4 eV and 9.4 at 5.5 eV.", "Light of 589 nm lies above the direct gap, so the index there is the real part of a complex one, which we haven't tested and which can change fast with the wavelength. The mean index rises by 0.2900 from 656 to 486 nm, for an Abbe number of 7.8, which doesn't count, since the crystal absorbs at or near those wavelengths.", "Sunlight (AM1.5G) offers 37.4 mA/cm² above the band gap of 1.25 eV, of which a film 500 nm thick on a mirror, with no reflection at its front, absorbs 20.5. With only the radiative loss of a perfect absorber with that gap, a film's efficiency would be 17.8%.", "Spin–orbit coupling, which is left out, narrows the least direct gap by 0.26 eV, and may move the onsets by as much. The absorption at 589 nm could then be much stronger.", "The remaining notes are on the crystal's structure and ground state.", "The ground state's band edges weren't searched for again with spin–orbit coupling, so its gap with that may be too wide."]}, "run_times": {"this_property": ["HSE06 single point with band energies (24 atoms, 12 k-points, bands at 2 k-points): 51 s on 32 vCPUs (Intel Xeon).", "HSE06 single point (24 atoms, 12 k-points): 41 s on 32 vCPUs (Intel Xeon).", "r²SCAN+rVV10 single point with independent-particle optics (24 atoms, 60 k-points, 30-point k-mesh for the optics, 340 bands, k·p interpolation between the k-points): 2.2 min on 16 vCPUs (Intel Xeon).", "r²SCAN+rVV10 single point with independent-particle optics (24 atoms, 60 k-points, 1 k-point for the optics, 78 empty bands): 62 s on 16 vCPUs (Intel Xeon).", "Together these used 1.7 vCPU-hours."]}}